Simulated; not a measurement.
{"formula": "Y14ScZr", "space_group": "P4/mmm", "property": "orbital make-up of the electronic states", "method": {"name": "r²SCAN, with Löwdin's projections of the states", "program": "our DFT code", "known_error": "In our tests on 61 crystals, our DFT code and VASP agreed within 0.05 eV on a centre and 1 point on a share nine times in ten, but another choice of orbitals often changes a share by 10 to 60% of itself, and typically moves a centre by 0.1 eV, or by 0.3 for an early metal's d and 0.7 for a metal's p."}, "notes": ["Our DFT code projects the states on free atoms' orbitals, made orthogonal by Löwdin's method, and our own script averages over energy, so counts and shares are approximate.", "The remaining notes are on the crystal's structure and ground state.", "r²SCAN can give a metal moments that are too large, or that the real one lacks, and can choose the wrong order."], "structure": {"cell": {"a": 7.16, "c": 10.057}, "sites": [["Y", "1a", 0, 0, 0], ["Y", "1c", 0.5, 0.5, 0], ["Y", "2e", 0, 0.5, 0.5], ["Y", "2f", 0, 0.5, 0], ["Y", "8r", 0.2516, 0.2516, 0.2554], ["Sc", "1b", 0, 0, 0.5], ["Zr", "1d", 0.5, 0.5, 0.5]], "relaxed_in": "r²SCAN", "starting_structure": "a calculated one from the Alexandria database"}, "values": {"filled_shells": null, "shares_at_the_fermi_level_percent": null}, "ground_state": {"method": "r²SCAN", "program": "our DFT code", "energy_above_hull_meV_per_atom": 86, "magnetic_order": "antiferromagnetic"}, "notes_on_the_results": {"notes": ["A run for this analysis departs from the ground state's: the energy differs by over 25 meV per atom and a moment differs by 1.17 μB. So one of the two isn't converged, or they are in different states. For that reason its figures, which follow, don't count as the crystal's values. Filled states per atom, of the shells that this analysis covers, with their centre, and in brackets their mean energies around the 10% and the 90% mark: Y 4d, 2.1 electrons at −0.88 eV (−1.98 to −0.14); Sc 3d, 1.6 electrons at −0.67 eV (−1.72 to −0.09); Zr 4d, 3.0 electrons at −0.78 eV (−1.77 to −0.18). Energies are from the Fermi level, and states are counted down to −17 eV. A shell may have gaps between its marks, and a little weight in a distant band can pull either one far out. The d shells of Y and Sc are wide enough to take in part of their neighbours' states, so their counts can be too high.", "A run for this analysis departs from the ground state's: the energy differs by over 25 meV per atom and a moment differs by 1.17 μB. So one of the two isn't converged, or they are in different states. For that reason its figures, which follow, don't count as the crystal's values. States at the Fermi level, per eV and per atom of each element: Y 4d 0.886, Sc 3d 1.180 and Zr 4d 1.018. So the states there are 74% Y 4d, 7% Sc 3d, 6% Zr 4d and 13% in other orbitals. The d shells of Y and Sc are wide enough to take in part of their neighbours' states, so their shares can be too high. All the states, of both spins, per eV and atom: 1.051 at the Fermi level. Below it they average 1.645 over 0.3 eV and 1.239 over 1.5 eV, and above it 1.574 and 1.579. Averaged over about 0.1 eV, the curve that gives those means has 1.716 at its own Fermi level, so the figures at the Fermi level depend much on how the states are smeared and sampled. Within 1.5 eV of the Fermi level, and averaged over about 0.1 eV, that density is highest (1.78) at +0.40 eV. It is lowest (0.85) at −1.00 eV."]}, "run_times": {"this_property": ["Our DFT code, r²SCAN single point with density of states, 4 runs (32 atoms, 324-point k-mesh for the density of states, spin-polarised): from 5.8 min (75 k-points) to 16 min (192 k-points) on 16 vCPUs, summing to 37 min."]}}